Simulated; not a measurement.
{"formula": "CuMnTe4", "space_group": "P2/m", "property": "surface energy and work function", "of": {"face": "(1 0 -1)", "terminations": ["Te, with Mn at 1.94 Å beneath it as cut", "Te, with Cu at 1.64 Å beneath it as cut"]}, "method": {"name": "r²SCAN+rVV10 on a slab", "program": "dft", "known_error": "In our r²SCAN tests on four faces of Fe and Ni, work functions were 0.25 to 1.0 eV too low, and Fe's mean surface energy matched measurement; other magnets' are untested."}, "notes": ["The slab was started in the crystal's magnetic order, and no other was tried at the face.", "The surface stress is rough: in our test on one face of a metal, it went from 0.8 to 1.9 N/m with the mesh and the thickness.", "The moments are sizes, for each element's outermost atoms, however deep those lie. Each is within a sphere whose radius is about 0.4 of its atom's shortest bond, so a change in that bond at the face changes the value by that alone.", "The cut isn't flat, but goes round some atoms.", "The cut breaks 2.8 Cu–Te (3.09 Å), 2.8 Mn–Te (2.73 Å) and 2.8 Te–Te (2.85 Å) bonds per nm², for the two new faces together.", "The slab's two sides differ, so its energy and stress are their means, and any pair of numbers is in the order of the terminations.", "The slab is bare and stoichiometric. A learned potential (PET-OMat) chose its cut and starting positions, from which r²SCAN+rVV10 relaxed it, with its middle held. A reconstruction may have been missed, and no other thickness was tried.", "The values leave out spin–orbit coupling.", "The remaining notes are on the crystal's structure and ground state.", "r²SCAN+rVV10 can give a metal moments that are too large, or that the real one lacks, and can choose the wrong order."], "caution": "Some of these results are doubtful; see the notes after them.", "structure": {"cell": {"a": 5.572, "b": 3.956, "c": 7.104, "beta": 91.07}, "sites": [["Cu", "1a", 0, 0, 0], ["Mn", "1f", 0, 0.5, 0.5], ["Te", "2m", 0.3053, 0, 0.3672], ["Te", "2n", 0.2185, 0.5, 0.8475]], "relaxed_in": "r²SCAN+rVV10", "starting_structure": "a calculated one from the Alexandria database", "slab": {"atoms": 18, "thickness_A": 13.3, "surface_cell": {"a": 3.96, "b": 8.95, "gamma": 90.0}}}, "values": {"mean_surface_energy_J_per_m2": 0.44, "work_function_eV": [5.39, 4.82], "mean_tensile_surface_stress_averaged_over_directions_N_per_m": 0.2, "outer_atoms_move_out_from_slab_middle_A": [{"Te": -0.32}, {"Te": -0.44}], "moment_within_spheres_of_topmost_atoms_μB": [{"Mn": 3.83}, {"Mn": 3.79}], "their_moment_within_spheres_in_the_crystal_μB": [{"Mn": 3.91}, {"Mn": 3.91}]}, "ground_state": {"method": "r²SCAN+rVV10", "program": "dft", "energy_above_hull_meV_per_atom": 38, "magnetic_order": "ferromagnetic", "kind_of_order_is_decided_in_this_method": false}, "notes_on_the_results": {"notes": ["Relaxing moves Cu atoms by up to 1.0 Å, so the values are of a face that has rearranged, and may no longer end as it was cut.", "Another cut of this face gives 0.5 J/m².", "The remaining notes are on the crystal's structure and ground state.", "Another structure of this formula, one built by analogy with a form of CuMnSe₄, in space group P2_1/c, lies 17 meV per atom below the crystal.", "The magnetic order is undecided, since the lowest states are too close to rank with confidence."]}, "run_times": {"this_property": ["The learned potential PET-OMat, first guess at the structure, which DFT may not use (6 atoms): 9 s on 4 vCPUs (AMD EPYC).", "The learned potential PET-OMat, screening and relaxations of candidate slabs, 3 runs (at most 96 atoms): from 55 s (1 face) to 4.8 min (13 faces) on 16 vCPUs (AMD EPYC), summing to 7.3 min.", "r²SCAN+rVV10 relaxation in a fixed cell, 6 runs (spin-polarised, cell with vacuum): from 31 s (12 atoms, 70 k-points, 6 steps) to 3.9 min (36 atoms, 25 k-points, 7 steps) on 16 vCPUs, summing to 15 min.", "r²SCAN+rVV10 single point, 12 runs (spin-polarised): from 25 s (6 atoms, 1,400 k-points) to 6.6 min (36 atoms, 49 k-points, cell with vacuum) on 16 vCPUs, summing to 23 min.", "Together these used 12 vCPU-hours.", "These runs were for 6 cuts of its faces together."]}}